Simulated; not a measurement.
{"formula": "CsAuSe2", "space_group": "Cmcm", "property": "effective masses", "method": {"name": "r²SCAN+rVV10 without spin–orbit coupling or phonons, as the bare bands' conductivity masses, averaged over each edge's carriers at 300 K", "program": "The DFT code and BoltzTraP2 26.3.1", "known_error": "In our tests against HSE06 with spin–orbit coupling, r²SCAN's mean masses were 8% off for the electrons of 12 semiconductors and 13% off for the holes of nine, which were mostly too light."}, "notes": ["A carrier's mass is the harmonic mean over directions.", "The distance to the next band is the least at one k-point, among the states within 0.1 eV of the edge.", "Coordinates of k are in the reciprocal axes of the conventional cell."], "caution": "The crystal's structure or ground state is in some doubt; see the notes after the results.", "values": {"electron_mass_mₑ": 0.66, "electron_masses_by_direction_mₑ": {"along c": 0.29, "along b": 1.4, "along a": 2.4}, "electron_density_of_states_mass_mₑ": 1.5, "effective_density_of_conduction_states_at_300_K_per_cm3": 4.6e+19, "conduction_bottom_at": "zone-boundary point k = (0, 1, 0.5)", "distance_to_the_next_conduction_band_eV": 0.0, "hole_mass_mₑ": 1.3, "hole_masses_by_direction_mₑ": {"along c": 0.65, "along a": 2.3, "along b": 3.6}, "hole_density_of_states_mass_mₑ": 3.3, "effective_density_of_valence_states_at_300_K_per_cm3": 1.5e+20, "valence_top_at": "near k = (0.37, 0, 0)", "distance_to_the_next_valence_band_eV": 0.09}, "structure": {"cell": {"a": 6.383, "b": 13.811, "c": 7.354}, "sites": [["Cs", "4c", 0, 0.1548, 0.25], ["Au", "4c", 0, 0.4984, 0.25], ["Se", "8f", 0, 0.3799, 0.5021]], "relaxed_in": "r²SCAN+rVV10", "starting_structure": "a calculated one from the Alexandria database"}, "ground_state": {"method": "r²SCAN+rVV10", "program": "dft", "energy_above_hull_meV_per_atom": 65, "magnetic_order": "none"}, "notes_on_the_results": {"notes": ["Two bands meet at the conduction bottom, to within 5 meV.", "The remaining notes are on the crystal's structure and ground state.", "The crystal lies 65 meV per atom above another structure of this formula, one built by analogy with a form of KAuSe₂, in space group P4/mbm.", "At its size, the gap in r²SCAN+rVV10 is typically 20 to 40% too narrow, by our tests, and can be under half the real one."]}, "run_times": {"this_property": ["r²SCAN+rVV10 single point with band energies, 2 runs (8 atoms, 36 k-points): 12 s (bands at 2 k-points) and 25 s (bands at 37 k-points) on 4 vCPUs (Intel Xeon).", "r²SCAN+rVV10 single point with band energies, 5 runs (8 atoms, 36 k-points): from 15 s (bands at 223 k-points) to 21 s (bands at 320 k-points) on 16 vCPUs (Intel Xeon), summing to 92 s.", "BoltzTraP2, band interpolation and Boltzmann transport (8 atoms, 4 bands, 725 irreducible k-points): 12 s on 4 vCPUs (AMD EPYC).", "Together these used 28 vCPU-minutes."]}}